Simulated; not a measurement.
{"formula": "YScH2Cl4", "space_group": "P-6m2", "property": "electric field gradients and quadrupole couplings", "method": {"name": "r²SCAN+rVV10", "program": "dft", "known_error": "In our tests on 74 crystals, 83 quadrupole couplings of various elements lay typically 10% from the measured ones, and within 25% four times in five, though small ones can be far off."}, "notes": ["The gradients are for atoms at rest. Vzz is the tensor's principal value of largest size. A coupling is the size of eQVzz/h, for the isotope's tabulated quadrupole moment Q (Stone, IAEA, INDC(NDS)-0833, 2021). A site's number counts its element's sites in the structure's order.", "Our tests had no ²H.", "The remaining notes are on the crystal's structure and ground state.", "The gap of a halide in r²SCAN+rVV10 is typically 25 to 35% too narrow, by our tests."], "structure": {"cell": {"a": 3.602, "c": 12.923}, "sites": [["Y", "1a", 0, 0, 0], ["Sc", "1b", 0, 0, 0.5], ["H", "1c", "1/3", "2/3", 0], ["H", "1f", "2/3", "1/3", 0.5], ["Cl", "2h", "1/3", "2/3", 0.3715], ["Cl", "2i", "2/3", "1/3", 0.1387]], "relaxed_in": "r²SCAN+rVV10", "starting_structure": "a calculated one from the Open Quantum Materials Database"}, "values": {"sites": {"Y": {"Vzz_1e21_V_per_m2": 5.85, "asymmetry": 0.0}, "Sc": {"Vzz_1e21_V_per_m2": 2.32, "asymmetry": 0.0, "isotope": "45Sc", "quadrupole_coupling_size_MHz": 12.4, "highest_NQR_line_MHz": 2.65}, "H1": {"Vzz_1e21_V_per_m2": -0.69, "asymmetry": 0.0, "isotope": "2H", "quadrupole_coupling_size_MHz": 0.047, "highest_NQR_line_MHz": 0.036}, "H2": {"Vzz_1e21_V_per_m2": -0.5, "asymmetry": 0.0, "isotope": "2H", "quadrupole_coupling_size_MHz": 0.034, "highest_NQR_line_MHz": 0.026}, "Cl1": {"Vzz_1e21_V_per_m2": -0.187, "asymmetry": 0.0, "Vzz_axis": "along c", "isotope": "35Cl", "quadrupole_coupling_size_MHz": 0.369, "highest_NQR_line_MHz": 0.185}, "Cl2": {"Vzz_1e21_V_per_m2": 1.98, "asymmetry": 0.0, "Vzz_axis": "along c", "isotope": "35Cl", "quadrupole_coupling_size_MHz": 3.91, "highest_NQR_line_MHz": 1.95}}}, "ground_state": {"method": "r²SCAN+rVV10", "program": "dft", "energy_above_hull_meV_per_atom": 23, "magnetic_order": "none"}, "notes_on_the_results": {"notes": ["By Löwdin's projections, Cl1's p orbital along the axis of Vzz holds 1.81 electrons, and the two across it 1.81 each on average; Cl2's p orbital along the axis of Vzz holds 1.78 electrons, and the two across it 1.80 each on average. These counts move charge from anions to cations, so they compare only between sites with like neighbours, and to about 0.03 electron. In our tests an imbalance of under 0.2 electron followed the gradient poorly."]}, "run_times": {"this_property": ["r²SCAN+rVV10 single point with electric field gradients (8 atoms, 300 k-points): 16 s on 4 vCPUs (Intel Xeon).", "r²SCAN+rVV10 single point (8 atoms, 300 k-points): 18 s on 4 vCPUs (Intel Xeon).", "Together these used 2.3 vCPU-minutes."]}}